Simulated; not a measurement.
{"material": "amorphous La₀.₈Ta₀.₂O₁.₇ on Si", "family": "amorphous insulators on silicon, germanium and other cubic channels", "design": {"channel": "Si", "host": "La", "guest": "Ta", "share": 0.2, "nitrogen": 0}, "what": "one cell of amorphous La₀.₈Ta₀.₂O₁.₇", "formula": "La27Ta7O58", "method": "Quenched from the melt with the learned potential PET-MAD, which also gave the vibrations, and relaxed with its cell in r²SCAN (our DFT code). The gap with vibrations is from one snapshot, so its difference from the gap at rest is noisy. A gap is at Γ. It passes over one filled level for every 20 anions, and up to as many empty ones that are spread over fewer than ten atoms. The optical permittivity is from r²SCAN in VASP.", "check_against_measurements": {"summary": "This method failed its check, against internal photoemission from one group on 12 channels and photoemission from seven groups on silicon. Between channels, a change in the insulator's conduction edge over the channel's valence edge was 0.68 eV off (root mean square), where 0.5 was allowed and predicting no change gives 0.70. A change of insulator was 0.69 eV off for electrons, against 0.64, and 0.87 for holes, against 0.92. Without silica, both were about twice as far off as predicting no change. Against internal photoemission, the conduction edges of insulators other than silica lay 0.5 eV too low on silicon, on average, and 0.5 eV too high on germanium. Barriers for holes were 0.7 eV too high on average, and Al₂O₃'s and HfO₂'s on silicon 0.9 to 2.3 eV too high. Nine of the alloy channels weren't compared, SiGe among them. The channel's gap, which the barrier for electrons subtracts, is unchecked, as are the density, the permittivity and the bonds.", "properties": {}}, "caveats": ["By our own rule, a cell is partly crystallised if its cations' strongest Bragg peak is over half a perfect crystal's. Glassy ones have 0.15 to 0.4 of it, and some lie between.", "The hybrid's gaps of these glasses can miss those of real films by about 2 eV either way. Silica's is 9.9 eV against a measured 8.9 (Afanas'ev and Stesmans, 2000)."], "quench_ps": 13.8, "partly_crystallised": false, "density_g_cm3": 6.335, "optical_permittivity_zz": 4.087, "gap_ev": {"r2scan": 3.943, "hse06": 4.966, "dielectric_dependent_pbe0": 5.668, "dielectric_dependent_pbe0_with_vibrations": 5.231}, "cations": {"La": {"anions_around": 6.519, "median_bond_angstrom": 2.47}, "Ta": {"anions_around": 5.714, "median_bond_angstrom": 1.971}}, "largest_force_left_ev_angstrom": 0.028, "structure_from_learned_potential": {"lattice_angstrom": [[11.533, 0.0, 0.0], [0.0, 11.533, 0.0], [0.0, 0.0, 11.533]], "sites_fractional": [["O", 0.7592, 0.2139, 0.8447], ["O", 0.4854, 0.351, 0.436], ["O", 0.8837, 0.043, 0.7385], ["La", 0.4985, 0.0133, 0.2862], ["O", 0.3684, 0.1581, 0.7513], ["La", 0.8947, 0.5855, 0.2281], ["La", 0.1302, 0.3799, 0.9856], ["La", 0.1857, 0.9349, 0.1995], ["O", 0.207, 0.189, 0.9167], ["O", 0.7883, 0.218, 0.2054], ["O", 0.0159, 0.1978, 0.2484], ["O", 0.3737, 0.9033, 0.8576], ["O", 0.5897, 0.7707, 0.1091], ["La", 0.9222, 0.2491, 0.66], ["La", 0.613, 0.6959, 0.7275], ["O", 0.8131, 0.4237, 0.0831], ["O", 0.0585, 0.7074, 0.5571], ["O", 0.8166, 0.4322, 0.725], ["O", 0.4787, 0.1519, 0.1254], ["La", 0.8642, 0.8758, 0.6311], ["La", 0.3927, 0.2953, 0.2341], ["O", 0.1241, 0.1235, 0.698], ["O", 0.8646, 0.7292, 0.4232], ["O", 0.9916, 0.9343, 0.4869], ["O", 0.8099, 0.6662, 0.0626], ["O", 0.4104, 0.6727, 0.9934], ["O", 0.137, 0.9471, 0.9951], ["Ta", 0.0248, 0.7826, 0.4066], ["O", 0.2442, 0.3313, 0.596], ["O", 0.6274, 0.5512, 0.8706], ["La", 0.5516, 0.672, 0.4085], ["O", 0.6835, 0.9051, 0.7423], ["O", 0.0609, 0.3209, 0.7851], ["O", 0.4497, 0.4443, 0.6639], ["O", 0.2614, 0.3972, 0.8208], ["La", 0.6206, 0.5586, 0.1], ["Ta", 0.647, 0.1226, 0.5186], ["O", 0.4857, 0.7751, 0.5927], ["O", 0.6181, 0.1271, 0.6862], ["O", 0.7669, 0.0175, 0.5074], ["La", 0.6502, 0.2331, 0.0427], ["Ta", 0.4274, 0.7636, 0.1437], ["O", 0.0501, 0.5528, 0.8944], ["O", 0.2767, 0.9342, 0.6157], ["La", 0.3837, 0.0741, 0.9608], ["La", 0.2797, 0.7479, 0.5663], ["Ta", 0.7264, 0.0505, 0.8268], ["O", 0.6525, 0.5842, 0.5638], ["O", 0.2883, 0.0836, 0.3108], ["Ta", 0.2279, 0.2381, 0.7528], ["La", 0.6327, 0.3463, 0.7309], ["La", 0.8469, 0.5439, 0.8912], ["O", 0.822, 0.9996, 0.955], ["La", 0.1209, 0.5121, 0.7116], ["La", 0.1736, 0.0458, 0.4972], ["La", 0.4618, 0.971, 0.6877], ["O", 0.4457, 0.6095, 0.2231], ["O", 0.695, 0.569, 0.29], ["La", 0.6875, 0.362, 0.3484], ["O", 0.7248, 0.2741, 0.5435], ["La", 0.7696, 0.8638, 0.0988], ["La", 0.8507, 0.5648, 0.5607], ["O", 0.5716, 0.3729, 0.1784], ["Ta", 0.3715, 0.421, 0.522], ["La", 0.0248, 0.0799, 0.902], ["La", 0.2453, 0.7744, 0.9139], ["La", 0.2415, 0.5617, 0.2393], ["O", 0.3851, 0.9248, 0.1113], ["O", 0.3643, 0.5774, 0.4703], ["O", 0.5323, 0.3276, 0.9117], ["La", 0.88, 0.0536, 0.3335], ["O", 0.1837, 0.8496, 0.3945], ["O", 0.621, 0.1697, 0.3623], ["La", 0.0716, 0.3395, 0.4004], ["O", 0.4467, 0.8176, 0.3066], ["O", 0.9807, 0.8799, 0.257], ["O", 0.5902, 0.0559, 0.9197], ["O", 0.5099, 0.0316, 0.4984], ["La", 0.4176, 0.4869, 0.894], ["O", 0.7128, 0.9665, 0.2451], ["O", 0.0033, 0.1773, 0.4862], ["O", 0.9723, 0.2448, 0.0187], ["O", 0.886, 0.4017, 0.3243], ["O", 0.2506, 0.7434, 0.1431], ["O", 0.0476, 0.4332, 0.1714], ["O", 0.303, 0.4206, 0.0941], ["Ta", 0.921, 0.3062, 0.1625], ["O", 0.267, 0.3971, 0.369], ["O", 0.263, 0.6554, 0.7512], ["O", 0.0693, 0.6451, 0.317], ["O", 0.8233, 0.6875, 0.7221], ["O", 0.0007, 0.4282, 0.5632]]}, "structure_after_r2scan": {"lattice_angstrom": [[12.132, 0.114, -0.193], [0.114, 11.319, -0.176], [-0.193, -0.176, 11.355]], "sites_fractional": [["O", 0.738, 0.2243, 0.8718], ["O", 0.4725, 0.3333, 0.42], ["O", 0.8846, 0.0613, 0.7427], ["La", 0.4444, 0.0259, 0.3088], ["O", 0.3584, 0.1569, 0.783], ["La", 0.8696, 0.6163, 0.2265], ["La", 0.1219, 0.4064, 0.9893], ["La", 0.1673, 0.9105, 0.2109], ["O", 0.1922, 0.2018, 0.9318], ["O", 0.7747, 0.2305, 0.1804], ["O", 0.9919, 0.2053, 0.2257], ["O", 0.3529, 0.8977, 0.8448], ["O", 0.5712, 0.7546, 0.0999], ["La", 0.9311, 0.2502, 0.6536], ["La", 0.6348, 0.7074, 0.7223], ["O", 0.7981, 0.4467, 0.0758], ["O", 0.122, 0.6249, 0.4984], ["O", 0.8226, 0.4266, 0.7214], ["O", 0.4451, 0.1572, 0.1295], ["La", 0.8781, 0.8727, 0.6342], ["La", 0.3855, 0.3366, 0.2164], ["O", 0.1226, 0.1206, 0.7092], ["O", 0.9, 0.7266, 0.4577], ["O", 0.0698, 0.8549, 0.5849], ["O", 0.7988, 0.6814, 0.0409], ["O", 0.4033, 0.6655, 0.9882], ["O", 0.147, 0.9539, 0.998], ["Ta", 0.053, 0.7641, 0.431], ["O", 0.2506, 0.3188, 0.605], ["O", 0.6436, 0.56, 0.8549], ["La", 0.5418, 0.6596, 0.4095], ["O", 0.708, 0.9037, 0.7445], ["O", 0.0677, 0.3326, 0.7762], ["O", 0.4566, 0.4184, 0.658], ["O", 0.2576, 0.4024, 0.8322], ["La", 0.619, 0.5487, 0.0704], ["Ta", 0.6637, 0.1145, 0.5133], ["O", 0.4926, 0.7768, 0.6034], ["O", 0.6381, 0.126, 0.6894], ["O", 0.783, 0.0088, 0.5043], ["La", 0.6171, 0.2239, 0.0414], ["Ta", 0.4212, 0.7519, 0.1486], ["O", 0.0562, 0.5787, 0.8811], ["O", 0.3143, 0.9576, 0.584], ["La", 0.3363, 0.0568, 0.9752], ["La", 0.299, 0.756, 0.5815], ["Ta", 0.7385, 0.0588, 0.8294], ["O", 0.6525, 0.5733, 0.5642], ["O", 0.2579, 0.06, 0.3228], ["Ta", 0.2226, 0.2406, 0.7637], ["La", 0.6438, 0.3554, 0.7365], ["La", 0.8608, 0.5555, 0.8831], ["O", 0.8402, 0.0054, 0.9544], ["La", 0.122, 0.5135, 0.6944], ["La", 0.1567, 0.0357, 0.5068], ["La", 0.4665, 0.9901, 0.6955], ["O", 0.4266, 0.6049, 0.2349], ["O", 0.6901, 0.5773, 0.2973], ["La", 0.6839, 0.3568, 0.3383], ["O", 0.7208, 0.2742, 0.5374], ["La", 0.7251, 0.8711, 0.0556], ["La", 0.8375, 0.5434, 0.5436], ["O", 0.5657, 0.3801, 0.1783], ["Ta", 0.3667, 0.4033, 0.5155], ["La", 0.0212, 0.0884, 0.913], ["La", 0.2366, 0.7638, 0.9197], ["La", 0.2244, 0.589, 0.282], ["O", 0.3674, 0.9154, 0.1255], ["O", 0.3687, 0.5663, 0.4819], ["O", 0.5374, 0.3699, 0.9276], ["La", 0.8714, 0.064, 0.3149], ["O", 0.2144, 0.798, 0.3903], ["O", 0.6493, 0.1395, 0.3481], ["La", 0.0593, 0.3365, 0.3817], ["O", 0.4727, 0.8231, 0.3057], ["O", 0.0299, 0.9302, 0.3626], ["O", 0.615, 0.0317, 0.931], ["O", 0.5227, 0.0448, 0.5041], ["La", 0.4122, 0.5066, 0.8478], ["O", 0.8117, 0.9024, 0.2201], ["O", 0.9982, 0.1723, 0.4756], ["O", 0.9599, 0.2761, 0.9966], ["O", 0.8709, 0.4106, 0.3245], ["O", 0.251, 0.7314, 0.1378], ["O", 0.016, 0.448, 0.1708], ["O", 0.2605, 0.4481, 0.1219], ["Ta", 0.9016, 0.3251, 0.1429], ["O", 0.2553, 0.3902, 0.3768], ["O", 0.2698, 0.6429, 0.7505], ["O", 0.0457, 0.6972, 0.2692], ["O", 0.838, 0.6838, 0.7089], ["O", 0.9939, 0.4191, 0.5543]]}, "run_times": ["r²SCAN and HSE06 on the channel's crystal in our DFT code (8 atoms): 26 s on 16 vCPUs (Intel Xeon).", "melt, quench and vibrations of the glass with PET-MAD, 6 runs (92 atoms): 777 to 932 s each on 4 vCPUs (Intel Xeon).", "r²SCAN relaxation of the glass in our DFT code, 6 runs (92 atoms): 192 to 1,017 s each on 16 vCPUs (AMD EPYC, Intel Xeon).", "levels of the glass in our DFT code, once with HSE06 and twice with dielectric-dependent PBE0, 6 runs (92 atoms): 218 to 322 s each on 16 vCPUs (AMD EPYC).", "melt and quench of the insulator on the channel with PET-MAD, 10 runs (212 atoms): 1,022 to 1,381 s each on 16 vCPUs (AMD EPYC).", "r²SCAN relaxation of the stack in our DFT code, 10 runs (212 atoms): 130 to 277 s each on 16 vCPUs (AMD EPYC, Intel Xeon)."]}